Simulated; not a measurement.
{"formula": "LaZrIn2", "space_group": "P4/mmm", "property": "optical response and colour of a metal", "method": {"name": "r²SCAN", "program": "dft", "known_error": "In our tests on 21 metals, its reflectance near 633 nm missed the measured one by 4 percentage points in the median, but by 19 to 28 in copper, TiN and AuAl₂, and in an earlier test by 38 in VN."}, "notes": ["The spectrum is that of independent particles, without local fields or spin–orbit coupling. The free electrons' damping isn't calculated, but taken as 0.1 eV. The transitions between bands are smeared by 0.1 eV, and their lifetimes, which would smooth peaks and dips, are left out.", "A reflectance is a flat surface's at normal incidence, and the colour is that of its mirror reflection in daylight. They and ε are means over polarisations. The film is free-standing and has that mean ε, and the sunlight is AM1.5G. The sphere is far smaller than the wavelength, and a value for a range is a mean over photon energy.", "r²SCAN misplaces the f levels of La, so the transitions from or to them are unreliable.", "The lowest plasmon is taken as the first energy at which ε₁ rises through zero with an ε₂ under 2, or under 5 if that zero is sharp. The strongest peak of energy loss can lie far higher. Over 8 eV ε₁ often grazes zero, so the plasmon can be many eV wide, and another zero could have counted. Its energy hasn't been tested against measurement."], "values": {"unscreened_plasma_energy_of_free_electrons_eV": 4.26, "least_unscreened_plasma_energy_over_polarisations_eV": 3.03, "polarisation_of_plasmon_and_onset": "across c", "lowest_plasmon_eV": 12.68, "interband_onset_eV": null, "reflectance_percent": {"450 nm": 48, "550 nm": 54, "633 nm": 56, "650 nm": 56}, "permittivity_at_633_nm": {"ε1": -0.8, "ε2": 22}, "interband_ε2": {"0.5 eV": 22, "0.75 eV": 49, "1 eV": 29, "1.25 eV": 26, "1.5 eV": 26, "2 eV": 21, "3 eV": 15, "5 eV": 11}, "plasmonic_quality_−ε1/ε2_at_633_nm": 0.04, "colour_CIELAB": {"L*": 79, "a*": 0, "b*": 5, "C*": 5}, "sunlight_absorbed_by_an_opaque_piece_percent": 43, "daylight_through_a_10_nm_film_percent": 23, "width_of_hyperbolic_range_eV": 0.0, "absorption_of_a_small_sphere_in_water_um2_per_um3": {"400 to 700 nm": 15, "700 to 1350 nm": 5.2}, "mean_interband_ε2_from_800_to_2500_nm": 32}, "structure": {"cell": {"a": 3.34, "c": 9.107}, "sites": [["La", "1a", 0, 0, 0], ["Zr", "1b", 0, 0, 0.5], ["In", "2h", 0.5, 0.5, 0.2732]], "relaxed_in": "r²SCAN", "starting_structure": "a calculated one from the Alexandria database"}, "ground_state": {"method": "r²SCAN", "program": "dft", "energy_above_hull_meV_per_atom": 77, "magnetic_order": "none"}, "notes_on_the_results": {"notes": ["The free electrons' plasma energy is 4.26 eV (4.8 across c and 3.0 along c). The plasmon is given for light polarised across c, where the crystal conducts best. That polarisation's ε₁ first rises through zero at 2.69 eV, but with an ε₂ of 15 that is too damped to count as a plasmon. The lowest zero that is sharp, or has little loss, is the plasmon at 12.68 eV.", "Up to 8 eV, the mean ε₂ of the transitions between bands has local peaks of 49 at 0.8 eV and 11 at 5.0 eV. For light polarised across c, the ε₂ of the transitions between bands is already over 1 at 0.3 eV, the lowest energy that is looked at, so no onset is given. A clear window, in which it stays under 1 just above the plasmon, is looked for only where the plasmon lies under 5 eV.", "The absorption of a small sphere of it in water has no strong, clear peak between 0.5 and 5 eV, but rises to 51 μm² per μm³ by 5 eV. The sphere's plasmon needs ε₁ near −3.5 and a small ε₂.", "From 0.43 eV to 1.90 eV, ε₁ is negative for one polarisation and positive for another, and that is the widest of several such stretches. But to count as hyperbolic it has to be larger in size than ε₂ in both, and no such range is 0.05 eV wide. Within that stretch it comes nearest at 0.51 eV, where ε is −38 + 44i across c and 18 + 23i along c."]}, "run_times": {"this_property": ["r²SCAN single point with independent-particle optics (4 atoms, 588 k-points, 147-point k-mesh for the optics, 71 bands, k·p interpolation between the k-points): 48 s on 4 vCPUs (Intel Xeon)."]}}